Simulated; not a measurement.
{"formula": "InO(OH)", "space_group": "P2_13", "property": "Bader charges", "method": {"name": "r²SCAN, with Bader's analysis of the density", "program": "our DFT code", "known_error": "In our tests on over 100 crystals, our DFT code's and VASP's mean charges of an element differed by 0.01 e in the median, and by about 0.3 e at most, in perchlorates, where our DFT code's match a calculation with all the electrons."}, "notes": ["A Bader charge is not an oxidation state: in a salt it's usually smaller, and in an alloy it also counts how the atoms share the space.", "Our own script averages the atoms' charges, and gives any maximum of the density on a bond between two like atoms of a non-metal or metalloid to those atoms.", "The remaining notes are on the crystal's structure and ground state.", "The gap of an oxide of Zn, Cd, In or tetravalent Sn in r²SCAN is often half the real one."], "values": {"mean_charges_e": {"In": 1.98, "O": -1.3, "H": 0.62}, "mean_basin_volumes_Å3": {"In": 11.8, "O": 12.6, "H": 1.2}}, "structure": {"cell": {"a": 5.343}, "sites": [["In", "4a", 0.011, 0.011, 0.011], ["O", "4a", 0.3628, 0.3628, 0.3628], ["O", "4a", 0.6355, 0.6355, 0.6355], ["H", "4a", 0.4742, 0.4742, 0.4742]], "relaxed_in": "r²SCAN", "starting_structure": "a calculated one from the Open Quantum Materials Database"}, "ground_state": {"method": "r²SCAN", "program": "our DFT code", "energy_above_hull_meV_per_atom": 35, "magnetic_order": "none"}, "notes_on_the_results": {"notes": ["The remaining notes are on the crystal's structure and ground state.", "The crystal lies 35 meV per atom above another structure of this formula, a measured one (COD 1527723) in space group Pmn2_1."]}, "run_times": {"this_property": ["Our DFT code, r²SCAN single point with Bader charges (16 atoms, 250 k-points): 14 s on 4 vCPUs (AMD EPYC)."]}}